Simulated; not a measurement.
{"formula": "HfTi6Bi", "space_group": "Amm2", "property": "relaxed structure and formation energy", "method": {"name": "r²SCAN", "program": "our DFT code", "known_error": "On alloys and other crystals with few anions or none in our tests, it missed measured formation enthalpies by 0.05 eV per atom and volumes by 1.5% on average. Its competing phases and elements may have used any of our builds. Put on one zero, their energies agreed within 0.13 meV per atom in nine of ten, but about one magnetic run in fifty ended in another state."}, "notes": ["A learned potential took the relaxation's first steps, and DFT finished it. No distortion of lower symmetry was looked for, except any that an order of spins or orbitals brings, so the crystal may be unstable against one.", "The values with spin–orbit coupling rest on a further run, with no atom moved and the spins started along c. All the others leave it out. In our tests on six compounds, our DFT code and VASP differed by 0.01 eV per atom on average in the coupling's effect on the formation energy.", "The hull is built from a list of measured and predicted phases of these elements, in the same method. Most of those were relaxed by a learned potential and then loosely by DFT, which in a few left the potential's cell as it was.", "In our tests the cohesive energies of 22 transition metals missed by 0.4 eV per atom on average, and a compound carries its elements' errors in proportion.", "Without spin–orbit coupling, which lowers free atoms of Tl, Pb, Bi and Po, the cohesive energy is too high.", "The states at the Fermi level are averaged over about 0.1 eV.", "A label such as Ti1 counts that element's sites, in the structure's order.", "The formation energy is relative to hcp Hf, ω-Ti (lower in r²SCAN than its usual form) and rhombohedral Bi.", "Our list of phases has no other structure of this formula, so none was compared.", "r²SCAN can give a metal moments that are too large, or that the real one lacks, and can choose the wrong order."], "structure": {"cell": {"a": 4.731, "b": 6.573, "c": 9.753}, "sites": [["Hf", "2a", 0, 0, 0], ["Ti", "2a", 0, 0, 0.5055], ["Ti", "2b", 0.5, 0, 0.2094], ["Ti", "4d", 0, 0.2183, 0.252], ["Ti", "4e", 0.5, 0.226, 0.4779], ["Bi", "2b", 0.5, 0, 0.7378]], "relaxed_in": "r²SCAN", "before_relaxation": {"source": "a calculated one from the Alexandria database", "space_group": "Amm2", "cell": {"a": 4.729, "b": 6.48, "c": 9.814}, "sites": [["Hf", "2a", 0, 0, 0], ["Ti", "2a", 0, 0, 0.4974], ["Ti", "2b", 0.5, 0, 0.2052], ["Ti", "4d", 0, 0.2169, 0.2532], ["Ti", "4e", 0.5, 0.2172, 0.4739], ["Bi", "2b", 0.5, 0, 0.7365]]}}, "values": {"formation_energy_eV_per_atom": -0.032, "energy_above_hull_meV_per_atom": 69, "cohesive_energy_eV_per_atom": 4.63, "band_gap_eV": 0.0, "states_at_fermi_level_per_eV_per_atom": 1.04, "unenhanced_sommerfeld_coefficient_mJ_per_K2_per_mol_of_atoms": 2.45, "density_g_per_cm3": 7.39, "volume_Å3_per_atom": 18.96, "magnetic_order": "antiferromagnetic", "kind_of_order_is_decided_in_this_method": true, "net_moment_μB_per_formula_unit": 0.0, "formation_energy_with_spin_orbit_eV_per_atom": -0.015, "band_gap_with_spin_orbit_eV": 0.0, "states_at_fermi_level_with_spin_orbit_per_eV_per_atom": 1.03, "dimensions_of_bonding": 3, "is_polar": true, "nearest_neighbours_Å": {"Ti–Ti": 2.8, "Hf–Ti": 2.85, "Ti–Bi": 2.94}, "neighbours": {"Hf": "12 Ti at 2.85 to 3.29 Å and 2 Bi at 3.48 Å", "Ti1": "8 Ti (4 at 2.81, 2 at 2.86 and 2 at 3.03 Å), 2 Bi at 3.28 Å and 2 Hf at 3.29 Å", "Ti2": "8 Ti (4 at 2.80, 2 at 2.89 and 2 at 3.01 Å), 2 Hf at 3.13 Å and 2 Bi at 3.30 Å", "Ti3": "7 Ti at 2.80 to 3.23 Å, 2 Hf at 2.85 and 3.05 Å and 2 Bi at 3.01 Å", "Ti4": "7 Ti at 2.81 to 3.23 Å, 2 Bi at 2.94 and 2.95 Å and 2 Hf at 2.98 Å", "Bi": "12 Ti at 2.94 to 3.30 Å and 2 Hf at 3.48 Å"}, "lowest_mixture_of_other_formulas": [{"formula": "Ti3Bi", "space_group": "C2/m", "share_of_atoms": 0.5, "formation_energy_eV_per_atom": -0.189, "structure_is_from": "our own calculations"}, {"formula": "HfTi2", "space_group": "P6/mmm", "share_of_atoms": 0.375, "formation_energy_eV_per_atom": -0.017, "structure_is_from": "OQMD"}, {"formula": "Ti", "share_of_atoms": 0.125}], "energy_above_that_mixture_meV_per_atom": 69}, "notes_on_the_results": {"notes": ["Without a learned potential's first steps, DFT ends in a similar structure, which isn't clearly lower."]}, "run_times": {"relaxation_and_ground_state": ["The learned potential PET-MAD, first guess at the structure, which DFT may not use (8 atoms): 19 s on 4 vCPUs (Intel Xeon).", "Our DFT code, r²SCAN single point, 36 runs (8 atoms): from 15 s (75 k-points, spin-polarised) to 86 s (288 k-points, spin-polarised, light settings) on 4 vCPUs (AMD EPYC), summing to 27 min.", "Our DFT code, r²SCAN single point, 56 runs (spin-polarised): from 12 s (8 atoms, 288 k-points, light settings) to 94 s (16 atoms, 144 k-points, light settings) on 16 vCPUs, summing to 28 min.", "Our DFT code, r²SCAN relaxation, 8 runs: from 21 s (8 atoms, 240 k-points, spin-polarised, 4 steps) to 1.7 min (16 atoms, 120 k-points, spin-polarised, 8 steps) on 16 vCPUs, summing to 7.6 min.", "Our DFT code, r²SCAN relaxation (8 atoms, 90 k-points, spin-polarised, 13 steps): 97 s on 4 vCPUs (AMD EPYC).", "Our DFT code, r²SCAN single point (8 atoms, 288 k-points, spin-polarised, light settings): 8.5 min on 4 vCPUs (AMD EPYC).", "Our DFT code, r²SCAN single point, 3 runs (spin-polarised, light settings): from 41 s (8 atoms, 288 k-points) to 7.8 min (16 atoms, 144 k-points) on 16 vCPUs (AMD EPYC), summing to 9.6 min.", "Our DFT code, r²SCAN single point with band energies (16 atoms, 288 k-points, bands at 162 k-points, spin-polarised): 89 s on 16 vCPUs (AMD EPYC).", "Our DFT code, r²SCAN single point with density of states (16 atoms, 90 k-points, 720-point k-mesh for the density of states, spin-polarised): 57 s on 16 vCPUs (AMD EPYC).", "Our DFT code, r²SCAN+SOC single point with density of states (16 atoms, 90 k-points, 720-point k-mesh for the density of states): 2.9 min on 16 vCPUs (Intel Xeon).", "Together these used 16 vCPU-hours."]}}